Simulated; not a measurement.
{"material": "monolayer PtTe₂ on HfSiS", "family": "contacts to monolayer semiconductors", "design": {"channel": "1T-PtTe2", "contact": "HfSiS", "face": null}, "system": "monolayer PtTe₂ on HfSiS", "channel": "PtTe₂", "contact": "HfSiS", "contact_structure": "ZrSiS type", "contact_face": "(001)", "method": "One unstrained sheet on a slab of the contact, relaxed in r²SCAN+rVV10 by our DFT code, with 0.1 eV of Gaussian smearing, from a structure that the learned potential PET-MAD had chosen and relaxed. The free sheet's HSE06 band edges, with spin–orbit shifts from r²SCAN in VASP, are placed by the electrostatic potential at the sheet's innermost atoms. The values are the cells' weighted mean.", "check_against_measurements": {"summary": "Against published spectra of 18 monolayers on clean conductors (such as those of Bruix et al.), hole barriers were 0.20 eV off (root mean square, and 0.64 at worst), and the change from one channel to another 0.13 eV off, while three monolayer transistors' electron barriers (Xing et al. and Liu et al.) were 0.16 to 0.63 eV under the calculated ones. The change from one contact to another is much less sure: in those spectra it was 0.23 eV off, no better than predicting no change (0.20), and in devices, mostly of thicker flakes that were calculated as one sheet, it was 0.34 eV off against 0.42, a gain that rests on one laboratory's series, with only 5 of 14 large calculated changes measured at half their size or more. One more measured contact gave no result, as its relaxation didn't settle. A later comparison, with one spectrum each of MoSSe, WSSe, PtTe₂, phosphorene, arsenene and PbI₂ (such as that of Sakano et al.), was worse: their hole barriers were 0.38 eV off (0.73 for phosphorene), and a change of channel 0.41 eV, against 0.73 for predicting none. Beyond those, only the dichalcogenides of Mo and W, PtSe₂, InSe and GaSe were compared. The other properties, the metallic compounds and most of the other contacts weren't.", "properties": {"electron barrier": {"bar": "missed, with an error of 0.23 eV in a change of contact in spectra, against 0.20 for predicting no change, though it met the bar in devices and, over all the spectra, for a change of channel", "least_change_taken_as_resolved": "0.45 eV"}, "hole barrier": {"bar": "missed, with an error of 0.23 eV in a change of contact in spectra, against 0.20 for predicting no change, though it met the bar in devices and, over all the spectra, for a change of channel", "least_change_taken_as_resolved": "0.45 eV"}}, "failed": {"a barrier's change between two contacts, against spectra": "an error in a change of 0.23 eV, against a bar of 0.40 and 0.20 for predicting no change, though it beat that against devices"}}, "limits": "This is an ideal, clean and static contact to an undoped sheet, unlike a metal that is evaporated straight onto one. The free sheet's edges are moved rigidly, which leaves out the contact's screening of the gap and the mixing of their states. Barriers read from transistors can be far lower. Only pure Fe, Co and Ni have spin, and no charge density wave is looked for, though a contact's free top layer can relax into one. The sheet can shift one thin slab's work function by up to about 0.3 eV.", "caution": "Some of these results are doubtful; see the notes after them.", "definitions": "The electron barrier is the sheet's conduction edge less the Fermi level, and the hole barrier the Fermi level less its valence edge. The spacing is between the two facing planes of atoms. The work of separation parts the two without letting either relax.", "free_sheet": {"structure": "1T", "lattice_A": [3.959, 3.959], "ionisation_energy_eV": 4.578, "electron_affinity_eV": 3.926}, "values": {"electron_barrier_eV": 0.82, "hole_barrier_eV": -0.169, "work_function_of_slab_underside_eV": 4.741, "vacuum_level_change_on_adding_sheet_eV": 0.014, "rigid_work_of_separation_J_per_m2": 0.332, "spacing_between_outer_planes_A": 3.166}, "cells": [{"contact_thickness": "2 layers", "contact_strains": [0.0338, -0.0367], "area_A2": 135.71, "weight": 1, "values": {"electron_barrier_eV": 0.82, "hole_barrier_eV": -0.169, "work_function_of_slab_underside_eV": 4.741, "vacuum_level_change_on_adding_sheet_eV": 0.014, "rigid_work_of_separation_J_per_m2": 0.332, "spacing_between_outer_planes_A": 3.166}, "largest_force_eV_per_A": 0.003, "structure_from_learned_potential": {"cell_A": [[-7.917, 0.0, 0.0], [-1.979, -17.141, 0.0], [0.0, 0.0, 34.063]], "symbols": ["Te", "Pt", "Te", "Te", "Pt", "Te", "Te", "Pt", "Te", "Te", "Pt", "Te", "Te", "Pt", "Te", "Te", "Pt", "Te", "Te", "Pt", "Te", "Te", "Pt", "Te", "Te", "Pt", "Te", "Te", "Pt", "Te", "S", "S", "S", "S", "S", "S", "S", "S", "S", "S", "S", "Hf", "Hf", "Hf", "Hf", "Hf", "Hf", "Hf", "Hf", "Hf", "Hf", "Hf", "Si", "Si", "Si", "Si", "Si", "Si", "Si", "Si", "Si", "Si", "Si", "Si", "Si", "Si", "Si", "Si", "Si", "Si", "Si", "Si", "Si", "Si", "Hf", "Hf", "Hf", "Hf", "Hf", "Hf", "Hf", "Hf", "Hf", "Hf", "Hf", "S", "S", "S", "S", "S", "S", "S", "S", "S", "S", "S", "S", "S", "S", "S", "S", "S", "S", "S", "S", "S", "S", "Hf", "Hf", "Hf", "Hf", "Hf", "Hf", "Hf", "Hf", "Hf", "Hf", "Hf", "Si", "Si", "Si", "Si", "Si", "Si", "Si", "Si", "Si", "Si", "Si", "Si", "Si", "Si", "Si", "Si", "Si", "Si", "Si", "Si", "Si", "Si", "Hf", "Hf", "Hf", "Hf", "Hf", "Hf", "Hf", "Hf", "Hf", "Hf", "Hf", "S", "S", "S", "S", "S", "S", "S", "S", "S", "S", "S"], "positions_A": [[-15.58, -29.042, 27.062], [-15.578, -26.75, 25.645], [-13.582, -27.914, 24.239], [-11.62, -29.009, 27.063], [-11.624, -26.732, 25.63], [-9.65, -27.85, 24.208], [-13.598, -25.592, 27.062], [-13.598, -23.31, 25.636], [-11.627, -24.438, 24.194], [-15.576, -22.176, 27.062], [-15.574, -19.887, 25.643], [-13.601, -21.029, 24.193], [-9.641, -25.603, 27.058], [-9.643, -23.315, 25.638], [-7.645, -24.471, 24.251], [-11.619, -22.162, 27.056], [-11.625, -19.878, 25.631], [-9.629, -21.02, 24.256], [-13.598, -18.723, 27.058], [-13.607, -16.444, 25.628], [-11.618, -17.57, 24.246], [-9.639, -18.757, 27.062], [-9.636, -16.464, 25.648], [-7.655, -17.619, 24.202], [-11.62, -15.333, 27.063], [-11.617, -13.039, 25.65], [-9.628, -14.2, 24.22], [-7.661, -15.292, 27.061], [-7.669, -13.015, 25.628], [-5.689, -14.131, 24.228], [-6.118, -3.118, 21.222], [-3.064, -1.555, 21.233], [0.001, -0.002, 21.224], [-7.381, -7.788, 21.233], [-4.319, -6.234, 21.222], [-1.264, -4.671, 21.234], [-8.638, -12.465, 21.227], [-5.58, -10.906, 21.23], [-2.52, -9.35, 21.224], [-6.841, -15.581, 21.229], [-3.778, -14.025, 21.228], [-3.69, -3.896, 20.263], [-0.628, -2.338, 20.238], [-5.489, -0.78, 20.26], [-4.948, -8.572, 20.242], [-1.889, -7.012, 20.262], [-6.747, -5.455, 20.237], [-6.206, -13.245, 20.25], [-3.148, -11.689, 20.248], [-8.006, -10.128, 20.257], [-4.407, -16.363, 20.243], [-9.266, -14.805, 20.255], [-4.59, -2.338, 18.135], [-1.532, -0.779, 18.132], [-8.368, -16.362, 18.134], [-5.849, -7.013, 18.131], [-2.791, -5.454, 18.135], [-7.649, -3.896, 18.131], [-7.109, -11.687, 18.134], [-4.049, -10.13, 18.132], [-0.991, -8.571, 18.135], [-5.31, -14.804, 18.133], [-2.25, -13.246, 18.133], [-5.217, -4.675, 18.114], [-2.162, -3.117, 18.116], [-7.016, -1.558, 18.114], [-6.479, -9.35, 18.115], [-3.418, -7.791, 18.115], [-8.28, -6.234, 18.115], [-7.738, -14.025, 18.116], [-4.678, -12.467, 18.115], [-1.619, -10.908, 18.116], [-3.96, -0.0, 18.116], [-2.878, -15.583, 18.114], [-6.118, -3.117, 15.99], [-3.059, -1.558, 15.99], [0.0, 0.0, 15.99], [-7.377, -7.792, 15.99], [-4.318, -6.233, 15.99], [-1.26, -4.675, 15.99], [-8.637, -12.466, 15.99], [-5.578, -10.908, 15.99], [-2.519, -9.35, 15.99], [-6.838, -15.583, 15.99], [-3.779, -14.025, 15.99], [-3.689, -3.896, 15.089], [-0.63, -2.337, 15.089], [-5.488, -0.779, 15.089], [-4.948, -8.571, 15.089], [-1.889, -7.012, 15.089], [-6.748, -5.454, 15.089], [-6.208, -13.246, 15.089], [-3.149, -11.687, 15.089], [-8.007, -10.129, 15.089], [-4.408, -16.362, 15.089], [-9.267, -14.804, 15.089], [-6.118, -3.117, 13.152], [-3.059, -1.558, 13.152], [0.0, 0.0, 13.152], [-7.377, -7.792, 13.152], [-4.318, -6.233, 13.152], [-1.26, -4.675, 13.152], [-8.637, -12.466, 13.152], [-5.578, -10.908, 13.152], [-2.519, -9.35, 13.152], [-6.838, -15.583, 13.152], [-3.779, -14.025, 13.152], [-3.689, -3.896, 12.251], [-0.63, -2.337, 12.251], [-5.488, -0.779, 12.251], [-4.948, -8.571, 12.251], [-1.889, -7.012, 12.251], [-6.748, -5.454, 12.251], [-6.208, -13.246, 12.251], [-3.149, -11.687, 12.251], [-8.007, -10.129, 12.251], [-4.408, -16.362, 12.251], [-9.267, -14.804, 12.251], [-4.588, -2.337, 10.113], [-1.53, -0.779, 10.113], [-8.367, -16.362, 10.113], [-5.848, -7.012, 10.113], [-2.789, -5.454, 10.113], [-7.647, -3.896, 10.113], [-7.108, -11.687, 10.113], [-4.049, -10.129, 10.113], [-0.99, -8.571, 10.113], [-5.308, -14.804, 10.113], [-2.249, -13.246, 10.113], [-5.218, -4.675, 10.113], [-2.159, -3.117, 10.113], [-7.018, -1.558, 10.113], [-6.478, -9.35, 10.113], [-3.419, -7.792, 10.113], [-8.277, -6.233, 10.113], [-7.737, -14.025, 10.113], [-4.678, -12.466, 10.113], [-1.619, -10.908, 10.113], [-3.959, 0.0, 10.113], [-2.879, -15.583, 10.113], [-6.118, -3.117, 7.988], [-3.059, -1.558, 7.988], [0.0, 0.0, 7.988], [-7.377, -7.792, 7.988], [-4.318, -6.233, 7.988], [-1.26, -4.675, 7.988], [-8.637, -12.466, 7.988], [-5.578, -10.908, 7.988], [-2.519, -9.35, 7.988], [-6.838, -15.583, 7.988], [-3.779, -14.025, 7.988], [-3.689, -3.896, 7.0], [-0.63, -2.337, 7.0], [-5.488, -0.779, 7.0], [-4.948, -8.571, 7.0], [-1.889, -7.012, 7.0], [-6.748, -5.454, 7.0], [-6.208, -13.246, 7.0], [-3.149, -11.687, 7.0], [-8.007, -10.129, 7.0], [-4.408, -16.362, 7.0], [-9.267, -14.804, 7.0]]}, "structure_after_dft": {"cell_A": [[-7.917, 0.0, 0.0], [-1.979, -17.141, 0.0], [0.0, 0.0, 34.063]], "symbols": ["Te", "Pt", "Te", "Te", "Pt", "Te", "Te", "Pt", "Te", "Te", "Pt", "Te", "Te", "Pt", "Te", "Te", "Pt", "Te", "Te", "Pt", "Te", "Te", "Pt", "Te", "Te", "Pt", "Te", "Te", "Pt", "Te", "S", "S", "S", "S", "S", "S", "S", "S", "S", "S", "S", "Hf", "Hf", "Hf", "Hf", "Hf", "Hf", "Hf", "Hf", "Hf", "Hf", "Hf", "Si", "Si", "Si", "Si", "Si", "Si", "Si", "Si", "Si", "Si", "Si", "Si", "Si", "Si", "Si", "Si", "Si", "Si", "Si", "Si", "Si", "Si", "Hf", "Hf", "Hf", "Hf", "Hf", "Hf", "Hf", "Hf", "Hf", "Hf", "Hf", "S", "S", "S", "S", "S", "S", "S", "S", "S", "S", "S", "S", "S", "S", "S", "S", "S", "S", "S", "S", "S", "S", "Hf", "Hf", "Hf", "Hf", "Hf", "Hf", "Hf", "Hf", "Hf", "Hf", "Hf", "Si", "Si", "Si", "Si", "Si", "Si", "Si", "Si", "Si", "Si", "Si", "Si", "Si", "Si", "Si", "Si", "Si", "Si", "Si", "Si", "Si", "Si", "Hf", "Hf", "Hf", "Hf", "Hf", "Hf", "Hf", "Hf", "Hf", "Hf", "Hf", "S", "S", "S", "S", "S", "S", "S", "S", "S", "S", "S"], "positions_A": [[-15.561, -29.03, 27.182], [-15.559, -26.741, 25.779], [-13.569, -27.9, 24.384], [-11.601, -29.006, 27.185], [-11.604, -26.727, 25.768], [-9.63, -27.852, 24.364], [-13.579, -25.587, 27.185], [-13.58, -23.304, 25.773], [-11.61, -24.435, 24.356], [-15.558, -22.169, 27.186], [-15.557, -19.88, 25.78], [-13.587, -21.022, 24.356], [-9.622, -25.594, 27.177], [-9.624, -23.308, 25.772], [-7.63, -24.46, 24.391], [-11.6, -22.156, 27.176], [-11.606, -19.873, 25.768], [-9.614, -21.013, 24.393], [-13.58, -18.72, 27.18], [-13.588, -16.44, 25.767], [-11.6, -17.57, 24.389], [-9.622, -18.747, 27.187], [-9.618, -16.456, 25.786], [-7.643, -17.607, 24.364], [-11.602, -15.321, 27.186], [-11.598, -13.03, 25.785], [-9.616, -14.188, 24.374], [-7.643, -15.289, 27.184], [-7.649, -13.012, 25.767], [-5.668, -14.135, 24.378], [-6.115, -3.119, 21.206], [-3.058, -1.557, 21.21], [0.002, -0.003, 21.208], [-7.379, -7.788, 21.212], [-4.317, -6.235, 21.206], [-1.26, -4.672, 21.211], [-8.635, -12.468, 21.209], [-5.579, -10.906, 21.211], [-2.518, -9.351, 21.207], [-6.836, -15.584, 21.21], [-3.778, -14.026, 21.21], [-3.691, -3.896, 20.224], [-0.631, -2.336, 20.209], [-5.488, -0.782, 20.223], [-4.948, -8.573, 20.212], [-1.892, -7.011, 20.224], [-6.748, -5.455, 20.209], [-6.211, -13.243, 20.217], [-3.148, -11.691, 20.216], [-8.011, -10.126, 20.221], [-4.411, -16.36, 20.212], [-9.266, -14.807, 20.22], [-4.588, -2.337, 18.103], [-1.53, -0.779, 18.1], [-8.367, -16.362, 18.103], [-5.848, -7.012, 18.1], [-2.789, -5.454, 18.103], [-7.648, -3.896, 18.099], [-7.108, -11.687, 18.102], [-4.049, -10.129, 18.101], [-0.99, -8.57, 18.103], [-5.309, -14.803, 18.101], [-2.249, -13.246, 18.102], [-5.216, -4.675, 18.08], [-2.162, -3.117, 18.08], [-7.016, -1.558, 18.08], [-6.48, -9.35, 18.081], [-3.418, -7.791, 18.08], [-8.28, -6.234, 18.08], [-7.738, -14.025, 18.081], [-4.679, -12.466, 18.081], [-1.619, -10.908, 18.081], [-3.961, -0.0, 18.08], [-2.878, -15.583, 18.08], [-6.118, -3.117, 15.941], [-3.059, -1.558, 15.941], [0.0, 0.0, 15.941], [-7.377, -7.792, 15.941], [-4.318, -6.233, 15.941], [-1.26, -4.675, 15.941], [-8.637, -12.466, 15.941], [-5.578, -10.908, 15.941], [-2.519, -9.35, 15.941], [-6.838, -15.583, 15.941], [-3.779, -14.025, 15.941], [-3.689, -3.896, 15.049], [-0.63, -2.337, 15.049], [-5.488, -0.779, 15.049], [-4.948, -8.571, 15.049], [-1.889, -7.012, 15.049], [-6.748, -5.454, 15.049], [-6.208, -13.246, 15.049], [-3.149, -11.687, 15.049], [-8.007, -10.129, 15.049], [-4.408, -16.362, 15.049], [-9.267, -14.804, 15.049], [-6.118, -3.117, 13.126], [-3.059, -1.558, 13.126], [0.0, 0.0, 13.126], [-7.377, -7.792, 13.126], [-4.318, -6.233, 13.126], [-1.26, -4.675, 13.126], [-8.637, -12.466, 13.126], [-5.578, -10.908, 13.126], [-2.519, -9.35, 13.126], [-6.838, -15.583, 13.126], [-3.779, -14.025, 13.126], [-3.689, -3.896, 12.234], [-0.63, -2.337, 12.234], [-5.488, -0.779, 12.234], [-4.948, -8.571, 12.234], [-1.889, -7.012, 12.234], [-6.748, -5.454, 12.234], [-6.208, -13.246, 12.234], [-3.149, -11.687, 12.234], [-8.007, -10.129, 12.234], [-4.408, -16.362, 12.234], [-9.267, -14.804, 12.234], [-4.588, -2.337, 10.084], [-1.53, -0.779, 10.084], [-8.367, -16.362, 10.084], [-5.848, -7.012, 10.084], [-2.789, -5.454, 10.084], [-7.647, -3.896, 10.084], [-7.108, -11.687, 10.084], [-4.049, -10.129, 10.084], [-0.99, -8.571, 10.084], [-5.308, -14.804, 10.084], [-2.249, -13.246, 10.084], [-5.218, -4.675, 10.084], [-2.159, -3.117, 10.084], [-7.018, -1.558, 10.084], [-6.478, -9.35, 10.084], [-3.419, -7.792, 10.084], [-8.277, -6.233, 10.084], [-7.737, -14.025, 10.084], [-4.678, -12.466, 10.084], [-1.619, -10.908, 10.084], [-3.959, 0.0, 10.084], [-2.879, -15.583, 10.084], [-6.118, -3.117, 7.957], [-3.059, -1.558, 7.957], [0.0, 0.0, 7.957], [-7.377, -7.792, 7.957], [-4.318, -6.233, 7.957], [-1.26, -4.675, 7.957], [-8.637, -12.466, 7.957], [-5.578, -10.908, 7.957], [-2.519, -9.35, 7.957], [-6.838, -15.583, 7.957], [-3.779, -14.025, 7.957], [-3.689, -3.896, 6.951], [-0.63, -2.337, 6.951], [-5.488, -0.779, 6.951], [-4.948, -8.571, 6.951], [-1.889, -7.012, 6.951], [-6.748, -5.454, 6.951], [-6.208, -13.246, 6.951], [-3.149, -11.687, 6.951], [-8.007, -10.129, 6.951], [-4.408, -16.362, 6.951], [-9.267, -14.804, 6.951]]}}], "notes_on_the_results": {"notes": ["a negative hole barrier means that there is none, and its size is overstated, by up to 0.33 eV, since in the slab's own method, which has no spin–orbit coupling, that band begins to fill so much later"]}, "run_times": ["starting structure from the learned potential PET-MAD (162 atoms): 60 s on 16 vCPUs (AMD EPYC).", "r²SCAN+rVV10 relaxation in our DFT code (162 atoms): 995 s on 60 vCPUs (AMD EPYC).", "r²SCAN+rVV10 single point in our DFT code (162 atoms): 468 s on 60 vCPUs (Intel Xeon).", "r²SCAN+rVV10 single points on the whole and its two parts in our DFT code (162 atoms): 378 s on 60 vCPUs (AMD EPYC)."]}